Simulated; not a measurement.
{"formula": "NaLuS2", "space_group": "R-3m", "property": "point defect", "of": {"defect": "Lu vacancy"}, "method": {"name": "r²SCAN supercell at one k-point, searched from several starting structures in PBEsol, corrected for its size, and set against HSE06's band edges", "program": "VASP 6.6.1, with our DFT code for the band edges and the permittivity, and pydefect 0.10.1 for the correction", "known_error": "This sort of defect wasn't checked systematically, but donors' levels deeper than 0.1 eV were 0.4 eV from measured ones on average, and anion vacancies' 0.6 eV, and localised holes were up to 0.8 eV too deep; formation energies were 0.5 eV off for Schottky and Frenkel pairs, nearly all in halides, and a like calculation of neutral oxygen vacancies was 0.8 eV off."}, "notes": ["Charges from +3 to −3 were calculated, in a supercell of 48 atoms whose images lie 10.4 Å apart. There, at one mean-value k-point, away from Γ, VASP relaxed 31 defect structures with PBEsol, and then, with r²SCAN, the best at each charge that the defect held. A relaxation stops, often at its first step in the second functional, once it is predicted to gain under 4 meV more in the first or 8 meV in the second, and that gain is counted. One that runs out of steps may have up to 50 meV left. The size correction (after Kumagai and Oba) uses a static permittivity of 8.2 to 14.1 by axis.", "The remaining notes are on the crystal's structure and ground state.", "The gap in r²SCAN is typically 20 to 30% too narrow, by our tests."], "caution": "Some of these results are doubtful; see the notes after them.", "values": {"host_band_gap_eV": 3.28, "stable_charges": [2, 1, -2, -3], "further_charges_may_be_stable": true, "transition_levels": [{"charges": "+2/+1", "above_valence_band_eV": 0.13, "below_conduction_band_eV": 3.15}, {"charges": "+1/-2", "above_valence_band_eV": 1.07, "below_conduction_band_eV": 2.21}, {"charges": "-2/-3", "above_valence_band_eV": 1.45, "below_conduction_band_eV": 1.83, "kind": "hole localised at the defect"}], "formation_energy_with_fermi_level_at_valence_band_top_eV": {"+2": 1.84, "+1": 1.98, "0": 3.74, "-1": 4.13, "-2": 5.18, "-3": 6.63}, "formation_energy_with_fermi_level_in_mid_gap_eV": 1.71, "growth_for_these_energies": {"favours_the_defect": "most", "chemical_potentials_from_elements_at_0_K_eV": {"Lu": -6.3}, "in_equilibrium_with": ["solid NaS₂ from the Materials Project"]}, "opposite_growth": {"chemical_potentials_from_elements_at_0_K_eV": {"Lu": 0.0}, "in_equilibrium_with": ["elemental Lu"], "adds_to_formation_energy_eV": 6.3}, "unpaired_electrons": {"+2": 1, "+1": 0, "-2": 1, "-3": 0}, "capture_of_a_carrier": {"charge_before": -2, "captures": "electron", "zero_phonon_line_eV": 1.83, "relaxation_energy_eV": 0.59, "mean_phonon_energy_meV": 24, "huang_rhys_factor": 24.0, "classical_barrier_to_nonradiative_capture_eV": 0.66, "emission_peak_if_radiative_eV": 1.24, "emission_width_at_300_K_eV": 0.43}}, "structure": {"cell": {"a": 3.886, "c": 19.825}, "sites": [["Na", "3a", 0, 0, 0], ["Lu", "3b", 0, 0, 0.5], ["S", "6c", 0, 0, 0.2414]], "relaxed_in": "r²SCAN", "starting_structure": "a measured one from the Crystallography Open Database"}, "ground_state": {"method": "r²SCAN", "program": "our DFT code", "energy_above_hull_meV_per_atom": 0, "magnetic_order": "none"}, "notes_on_the_results": {"notes": ["Aligned by the mean electrostatic potential, HSE06's valence-band top lies 0.40 eV below r²SCAN's, and its conduction-band bottom 0.20 eV above r²SCAN's, whose gap is 2.68 eV with the supercell's settings. Unless it is said below, a deep level stays put while those edges move, so its depth changes by that edge's shift.", "The level (+1/−2) takes more than one electron at once (negative U), and there the charge 0 lies 0.70 eV higher and −1 lies 0.02 eV higher. At the level (−2/−3) the hole is localised on a single S (one with 2 Lu and 3 Na neighbours). Its energy is taken from the orbital that it empties, in the distorted cell with that orbital filled, since r²SCAN would spread it out, and moves with the valence-band top from r²SCAN to HSE06.", "At a charge of −3, its 6 nearest S (at first 2.69 Å away) move about 0.15 Å outwards. At a charge of +1, one S atom nearby moves 2.2 Å, into the empty site, and then has 2 S at 2.12 Å. At a charge of +2, with one unpaired electron and 87% of the atoms' spin on two S, one S atom nearby moves 2.7 Å, into the empty site, and then has 2 S at 2.19 Å. At a charge of −2 the defect has the localised hole. 64% of its orbital is on one S, with 7% on another S nearby. The first S's 2 bonds to Lu, of 2.61 Å, lengthen by 0.13 Å, and its 3 bonds to Na, of 2.74 to 2.82 Å, lengthen by between 0.11 and 0.14 Å.", "At a charge of −1 it or the atoms near it can rearrange, but the best such structure that was found misses being stable by 0.02 eV where it comes nearest: its 6 nearest S (at first 2.69 Å away) move by up to 0.3 Å outwards and 0.7 Å inwards, and two S have formed a bond of 2.12 Å.", "At a charge of −2 the defect can capture an electron from the conduction-band bottom, which frees 1.83 eV. The atoms then move, by 3.2 amu^½ Å in mass-weighted distance, and give 0.59 eV to phonons, so the emission peaks at 1.24 eV. Of that relaxation, 0.25 eV is the correction for the cell's size, mostly for the ions' polarisation beyond it. The motion and its forces are only those within the cell. By the forces that set off that motion, the phonons' mean energy is 24 meV, and so the Huang–Rhys factor is 24. That makes the band 0.28 eV wide at half its height in the cold, and 0.43 eV at 300 K. The two states' parabolas cross 0.66 eV up, which is the classical barrier to capture without light. Any error in HSE06's gap passes into these energies. Stiff modes rule the phonons' mean energy, so the Huang–Rhys factor is a lower bound. In our tests in GaN, this method's emission peaks were 0.15 to 0.9 eV too low.", "At a charge of −1 or above, the vacancy's holes can bond the anions around it in many ways. So further starting structures brought those anions together, or moved one towards the empty site. The most promising new structures, if any, were also relaxed in r²SCAN, and count where it finds them clearly lower. A still lower one isn't ruled out. That near the valence-band top, and at so high a charge, (+2/+1) may not lie in the gap at all, given the error of the correction for the cell's size.", "With the Fermi level at the conduction-band bottom, Na on Lu's site and a distant vacancy of Na together cost 1.1 eV less, so there this vacancy may turn into such a pair.", "With the Fermi level less than 1.07 eV below the conduction-band bottom its energy is below zero, so it would form until it had pushed the Fermi level back.", "The size correction reaches 1.9 eV, so the energy at a charge of −3 is less sure. The level (+2/+1) lies inside r²SCAN's own valence band, and would leave the gap if it moved with that edge to HSE06's. Only the nearest neighbours are listed, so longer bonds may be left out. HSE06 often makes so wide a gap too narrow, by a few tenths of an eV or, in the widest, by over 2 eV, so levels may lie further from one edge or both than is given, and one just inside the true gap may be missed. The edges' error also passes into the formation energies of charged states, and of those with a shallow or localised carrier."]}, "run_times": {"this_property": ["Our DFT code, r²SCAN single point (4 atoms, 108 k-points): 4 s on 4 vCPUs (Intel Xeon).", "Our DFT code, HSE06 single point (4 atoms, 108 k-points): 8 s on 16 vCPUs (AMD EPYC).", "Our DFT code, r²SCAN single point with band energies (4 atoms, 256 k-points, bands at 4 k-points): 8 s on 4 vCPUs (Intel Xeon).", "Our DFT code, r²SCAN DFPT Γ-point phonons, permittivity and Born charges with their ground state (4 atoms, 108 k-points, further k-points of its own for the field's response): 42 s on 4 vCPUs (Intel Xeon).", "pydefect, finite-size charge corrections, 41 runs: 2 to 3 s each on 4 vCPUs, summing to 1.7 min.", "Its runs, timed or not, include those on the perfect crystal, and any on an element, but not those behind its hull of competing phases."]}}